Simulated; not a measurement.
{"material": "amorphous Hf₆₂Si₃₈ oxynitride with 37% N", "nominal_atomic_percent": {"Hf": 23.07, "N": 23.23, "O": 39.56, "Si": 14.14}, "how_its_cells_were_made": "The learned potential PET-MAD-S 1.6 cooled 6 melts of about 100 atoms (starting temperature 4200 to 4500 K) at 93 to 98 K/ps, with its pressure corrected to DFT's, to 45% of their starting temperature, and then to 300 K in a few ps. VASP, in r²SCAN+rVV10 without spin, then relaxed each glass's atoms and volume at 0 K. Springs kept the hot anions from pairing. So fast a quench leaves more disorder than a real glass has, and the composition may really crystallise or unmix.", "cell": "Number 6 of 6. One cell's values scatter about the glass's.", "atoms_in_the_cell": {"Hf": 24, "N": 24, "O": 40, "Si": 14}, "structure": {"method": "A learned potential's quench, last relaxed in r²SCAN+rVV10 by our DFT code.", "cubic_cell_side_angstrom": 10.849, "positions_angstrom": {"Hf": [[3.11, 6.47, 4.66], [8.74, 5.19, 7.5], [9.09, 7.91, 4.41], [8.92, 2.76, 10.22], [5.64, 5.25, 7.36], [8.42, 0.57, 3.83], [1.64, 4.45, 6.85], [0.43, 10.6, 6.29], [3.56, 3.45, 3.52], [6.58, 5.79, 4.24], [0.62, 7.34, 6.46], [6.32, 2.78, 5.32], [6.26, 8.98, 2.19], [7.04, 7.98, 9.57], [4.4, 6.58, 1.47], [3.57, 9.61, 4.99], [3.64, 4.02, 10.03], [9.09, 5.56, 1.59], [3.43, 1.93, 6.68], [3.01, 9.46, 1.91], [10.12, 4.93, 4.82], [0.78, 1.1, 10.85], [4.01, 10.12, 9.45], [6.09, 2.17, 8.92]], "N": [[7.36, 1.42, 10.37], [8.68, 6.11, 3.53], [0.51, 7.79, 10.25], [6.8, 1.0, 7.27], [0.37, 5.45, 1.14], [10.44, 3.89, 6.71], [7.59, 9.54, 3.97], [4.24, 1.97, 2.24], [2.78, 5.95, 10.4], [5.7, 4.24, 9.29], [1.71, 6.23, 7.8], [4.72, 10.19, 3.11], [2.84, 8.5, 9.09], [5.34, 9.65, 6.05], [7.89, 4.35, 0.39], [4.32, 1.65, 4.84], [9.59, 6.52, 6.08], [3.33, 0.01, 0.41], [1.12, 5.73, 5.06], [8.26, 3.02, 8.23], [7.25, 4.64, 5.96], [9.89, 0.97, 7.17], [5.91, 9.54, 8.88], [6.06, 7.05, 2.61]], "O": [[10.19, 8.88, 2.91], [3.48, 5.42, 2.95], [9.68, 0.5, 10.59], [2.5, 8.09, 5.78], [1.73, 3.34, 2.69], [4.24, 0.86, 8.22], [4.37, 6.47, 8.24], [10.62, 2.76, 0.86], [8.9, 8.37, 9.09], [7.72, 9.48, 6.71], [1.34, 10.6, 9.48], [10.06, 4.01, 2.94], [4.85, 6.04, 5.53], [2.99, 3.84, 5.48], [10.6, 8.95, 5.42], [8.47, 0.6, 1.93], [6.13, 6.56, 10.73], [7.15, 6.41, 8.17], [3.63, 8.0, 3.51], [8.29, 2.04, 5.41], [4.98, 4.65, 0.86], [8.87, 7.13, 0.42], [7.12, 7.46, 5.29], [6.55, 1.36, 3.68], [5.64, 3.99, 3.85], [2.41, 2.55, 0.19], [1.38, 2.1, 6.95], [10.51, 0.37, 4.18], [4.67, 8.59, 0.88], [0.51, 9.05, 7.74], [4.71, 2.18, 10.42], [0.83, 10.72, 1.63], [7.42, 9.57, 0.5], [0.03, 2.51, 9.21], [2.26, 7.59, 1.44], [1.86, 9.89, 3.65], [2.99, 3.63, 8.22], [5.2, 3.16, 6.98], [9.74, 5.84, 9.13], [2.45, 10.84, 6.18]], "Si": [[0.46, 3.87, 1.87], [8.18, 0.21, 0.36], [6.79, 9.03, 5.42], [4.96, 0.99, 3.4], [6.36, 10.21, 7.38], [10.74, 2.4, 7.59], [6.34, 4.89, 10.75], [0.33, 10.14, 3.08], [1.22, 9.0, 9.21], [1.41, 6.63, 0.41], [9.77, 7.27, 9.91], [8.35, 1.68, 7.08], [3.72, 1.6, 0.71], [2.93, 6.8, 8.85]]}}, "density": {"method": "The volume that VASP's r²SCAN+rVV10 gave after the learned potential's quench.", "known_error": "It was 4% from the measured density (root mean square) in 45 oxide glasses and dense films.", "g_per_cm3": 7.35}, "thermal_conductivity": {"method": "Calculated by the harmonic theory of Allen and Feldman, in r²SCAN+rVV10 without spin, by our plane-wave PAW DFT code. That relaxed the cell's atoms again at its volume, to 0.003 eV/Å, and found its force constants by perturbation theory, at 500 eV and Γ. They were interpolated to 4×4×4 wavevectors, with the long-ranged forces of the Born charges. A mode's diffusivity sums its couplings to the others by the heat flux, and we gave that sum's delta function a Gaussian's standard deviation of 1.3 meV, which is four spacings of the lower half of the modes. The modes have Bose–Einstein statistics, and the structure is frozen at every temperature. Anharmonicity, the long free paths of sound waves, any electrons' heat and a film's interfaces are left out.", "known_error": "It usually reads low, and it failed its check on films. For about 55 bulk oxide glasses at room temperature, it gave a median 0.8 of the measured value, and 0.65 to 1.1 for eight in ten. About a quarter of those were measured as diffusivities, which we multiplied by our own heat capacities. For 19 oxide and nitride films the median was 0.8 too, but that range was 0.5 to 1.6, and it predicted the changes between one laboratory's films no better than assuming none. In–Zn and In–Ga–Zn oxides read 0.45 to 0.75, and no oxide of Hf or Zr could be checked. Other temperatures are nearly unchecked, and the cold values can be much lower still, as Si₃N₄'s was at 100 K.", "at_300_k_w_per_m_k": 0.65, "along_x_y_and_z_at_300_k_w_per_m_k": [0.675, 0.647, 0.628], "by_temperature_w_per_m_k": {"100 K": 0.327, "150 K": 0.442, "200 K": 0.531, "250 K": 0.599, "300 K": 0.65, "400 K": 0.719, "500 K": 0.761, "600 K": 0.787}}, "dielectric_response": {"method": "Perturbation theory in r²SCAN+rVV10 by our DFT code, on a shifted 2×2×2 mesh, with the ions' part from the harmonic modes at Γ. One soft mode can dominate that part in a cell.", "known_error": "These weren't themselves checked against measurements. In 356 oxide cells both constants were a median 2% above those of a method in VASP, whose static constant erred by about 25% against measured oxides. That one was 1.6 to 1.8 times too high for five of nine films with much La or Zr, and only 0.4 to 0.6 of the four highest measured constants, those of Nb₂O₅, SrTa₂O₆, LaLuO₃ and a bismuth borate.", "electronic_dielectric_constant": 4.49, "static_dielectric_constant": 16.6, "mean_born_charges_e": {"Hf": 4.71, "N": -2.82, "O": -2.36, "Si": 3.49}}, "run_times": ["r²SCAN+rVV10 relaxation, perturbation theory with a field and Allen–Feldman sums in our DFT code (102 atoms): 731 s on 16 vCPUs (AMD EPYC)."]}